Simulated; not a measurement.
{"material": "amorphous SiO₂/largely crystalline HfO₂ with an oxide layer of 75% Be and 25% Ga", "family": "dipole layers between amorphous silica and largely crystalline hafnia", "design": {"dopant": "Ga", "codopant": "Be", "share": 75}, "added_cations_1e14_per_cm2": {"Be": 5.44, "Ga": 1.81}, "method": "Learned potentials made this structure. NEP89 quenched the two films, and PET-MAD relaxed them, and then, with every mass set to 25 u, melted the middle of the stack at 5000 K, held it at 3200 K for 4.5 ps, cooled it to 1400 K in 9 ps and then to 100 K, and relaxed it. r²SCAN at 500 eV (PAW, Γ point, dipole correction) then relaxed it for up to 12 steps, towards 0.12 eV/Å. Atoms tagged 0 stayed where the potentials put them, and those tagged 2 moved as one body. The undoped stacks' and crystalline oxides' values were calculated beforehand in the DFT code, with the same PAW files. A threshold shift is the vacuum step of a blank, which is the same stack with a layer of HfO₂, less this stack's.", "check_against_measurements": "This method missed its check: for six elements, differences between mean shifts were 0.32 V off, where 0.25 was allowed and predicting no change gives 0.44. That supports a large change's direction, and not its size. The other quantities are unchecked. No measured shift was compared for Be. No measured shift was compared for Ga.", "limits": "There is no silicon channel, gate metal or fixed charge, and the layer was put at the interface by hand. The potentials have no explicit long-range electrostatics. PET-MAD's energies favour large dipoles more than r²SCAN's do, so it probably exaggerates differences between layers. The slab's free faces can set its gap. The melt's height is fixed by an assumed volume for each oxide, which the added thickness mostly repeats.", "note": "This is one small glass. Its step scatters from glass to glass by 0.6 to 1.2 V, depending on the layer, so only the mean of many is a prediction. A state's shares are as the DFT code divides it among the atoms, and another division would give other shares.", "zero_of_the_shifts": "The blank only adds HfO₂ to HfO₂, which should shift nothing, yet its vacuum step lies 0.26 ± 0.05 V from that of the stack with no layer, for an unknown cause. So the zero of these shifts is unsure by about that much, and those from the blank were mostly more negative than the measured ones.", "threshold_shift_of_all_cells_V": {"mean": 0.144, "standard_error": 0.078, "cells": 127, "mean_from_the_stack_with_no_layer": 0.412}, "r2SCAN": {"vacuum_step_hafnia_less_silica_eV": -2.323, "slab_gap_eV": 3.399, "highest_filled_state_shares": {"O": 0.96, "Si": 0.03, "Hf": 0.0, "Be": 0.0, "Ga": 0.01}, "lowest_empty_state_shares": {"O": 0.38, "Si": 0.01, "Hf": 0.59, "Be": 0.01, "Ga": 0.01}, "threshold_shift_V": 0.627, "largest_force_left_eV_per_angstrom": 0.099, "dopants": {"Be": {"effective_coordination_number": 3.33, "oxygen_bond_angstrom": 1.592, "share_of_its_oxygens_on_Si": 0.8, "share_of_its_oxygens_on_Hf": 0.65}, "Ga": {"effective_coordination_number": 3.44, "oxygen_bond_angstrom": 1.829, "share_of_its_oxygens_on_Si": 0.88, "share_of_its_oxygens_on_Hf": 0.12}}, "Si_O_Si_bridges": 35, "oxygens_on_one_Si": 26, "O_O_bonds": 0}, "structure_from_the_learned_potentials": {"cell_angstrom": [10.5, 10.5, 28.0], "elements": "O O O O O Si Si O O O O O O O Si O O Si O O O Si Si Si Si O O Si O O O Si O Si O O O O O O O Si O O O Si O Si O O Si Si O O Si O Si O O Si Si O O O Si O Si O O Si O Si O O O O Hf Hf O Hf Hf O O O O O O O O Hf O O Hf Hf O Hf O Hf Hf O O O Hf O Hf Hf O Hf O Hf O O O O Hf O Hf Hf O Hf O Hf O Hf O O O O O O O O O O O O O O O Hf Hf Hf O O O Be Be O Be Be O O Be Ga O O O Ga O Be O", "tags": "00010000110000011110000101110100111110010010011010111110110100111001111021121221221111122221212221111121122211212212122211121112221211222121211211111111111111111", "positions_angstrom": [[8.595, 2.858, 5.29], [7.49, 2.323, 7.6], [4.572, 2.184, 7.884], [3.092, 5.155, 13.777], [8.938, 7.068, 8.541], [7.246, 3.088, 6.191], [4.482, 1.883, 6.295], [7.182, 4.684, 6.473], [6.106, 6.391, 11.181], [5.861, 2.486, 10.232], [0.291, 10.341, 7.954], [3.583, 8.041, 5.838], [9.866, 8.601, 6.248], [5.073, 6.066, 6.402], [10.054, 2.414, 5.892], [8.343, 10.46, 12.047], [0.306, 1.717, 13.658], [4.659, 1.76, 9.462], [3.207, 4.823, 10.184], [5.875, 2.416, 5.611], [7.478, 7.368, 6.44], [3.532, 6.531, 6.442], [8.811, 2.454, 8.522], [6.032, 7.091, 12.616], [6.568, 6.095, 6.976], [8.572, 3.669, 9.573], [2.463, 9.277, 10.535], [8.936, 0.754, 15.906], [2.935, 6.519, 7.962], [0.382, 4.448, 13.865], [10.207, 0.818, 5.554], [3.209, 9.513, 6.426], [1.995, 0.219, 15.312], [0.978, 8.994, 11.084], [0.622, 7.435, 11.422], [10.437, 1.442, 16.263], [9.021, 1.141, 9.445], [2.65, 5.409, 5.628], [6.499, 6.269, 8.598], [3.273, 2.229, 10.202], [4.184, 0.282, 6.05], [2.167, 3.931, 6.169], [0.892, 5.683, 9.393], [8.343, 9.506, 8.067], [10.048, 2.59, 7.502], [6.204, 7.338, 9.832], [4.001, 1.575, 14.099], [9.527, 10.202, 8.964], [8.997, 5.673, 11.209], [0.786, 3.398, 5.466], [3.291, 6.726, 13.816], [7.444, 3.326, 15.408], [10.215, 9.404, 10.18], [4.717, 8.016, 9.663], [0.449, 3.208, 12.847], [2.064, 4.099, 7.804], [3.764, 9.309, 9.503], [4.439, 7.35, 12.867], [1.741, 9.798, 5.83], [8.607, 4.129, 11.123], [8.673, 8.107, 7.272], [3.147, 9.31, 8.028], [1.867, 3.274, 12.087], [3.99, 9.438, 14.93], [3.633, 0.484, 15.196], [3.262, 2.797, 5.764], [2.335, 5.307, 8.874], [7.189, 8.518, 10.33], [2.11, 2.882, 15.514], [3.186, 3.514, 11.166], [8.951, 9.984, 14.85], [0.245, 10.005, 6.364], [3.873, 2.7, 22.644], [6.205, 8.31, 16.049], [7.29, 5.43, 18.581], [1.432, 2.699, 22.704], [3.919, 1.025, 18.545], [2.581, 4.449, 22.278], [9.081, 7.948, 20.69], [8.027, 8.026, 14.729], [10.492, 6.198, 21.18], [9.122, 9.704, 22.64], [10.124, 6.223, 18.935], [7.214, 3.492, 16.999], [9.737, 7.319, 13.909], [8.818, 7.003, 16.304], [0.647, 9.545, 12.624], [9.121, 2.703, 22.642], [6.68, 2.701, 22.697], [2.58, 0.948, 22.277], [6.361, 0.951, 20.879], [3.974, 6.984, 15.306], [7.827, 4.45, 22.271], [1.315, 3.275, 17.299], [1.431, 9.697, 22.703], [10.494, 2.7, 21.174], [9.084, 0.957, 20.686], [4.048, 3.538, 14.442], [10.305, 0.824, 18.368], [5.031, 9.839, 18.916], [9.701, 3.148, 11.848], [6.872, 8.484, 12.94], [2.58, 7.947, 22.28], [4.271, 0.942, 16.621], [9.032, 4.609, 18.564], [5.242, 6.201, 21.17], [6.357, 4.451, 20.88], [7.828, 7.95, 22.272], [1.924, 7.627, 13.828], [3.174, 6.141, 17.102], [3.833, 0.951, 20.692], [4.886, 6.333, 18.394], [6.681, 6.201, 22.695], [3.874, 9.703, 22.649], [5.804, 8.201, 18.066], [3.832, 7.955, 20.693], [9.523, 7.999, 18.155], [7.83, 0.951, 22.269], [1.109, 0.95, 20.888], [10.496, 9.698, 21.173], [7.642, 8.422, 18.396], [5.675, 4.369, 18.019], [0.222, 8.941, 16.749], [5.243, 2.7, 21.171], [10.126, 4.361, 16.824], [6.784, 6.236, 13.791], [6.119, 3.614, 14.48], [1.107, 4.451, 20.892], [1.433, 6.198, 22.71], [3.876, 6.201, 22.646], [10.477, 9.558, 19.13], [6.681, 9.701, 22.698], [1.912, 1.459, 18.192], [3.079, 8.178, 17.357], [9.078, 4.456, 20.687], [3.829, 4.454, 20.69], [9.122, 6.2, 22.651], [5.023, 2.668, 18.932], [1.109, 7.945, 20.891], [1.886, 8.607, 15.817], [5.242, 9.701, 21.174], [10.158, 5.664, 15.206], [4.478, 3.578, 12.222], [6.358, 7.952, 20.881], [4.442, 4.5, 16.41], [7.169, 4.698, 13.552], [7.508, 9.282, 11.618], [4.661, 0.14, 9.677], [5.889, 3.304, 11.486], [1.148, 1.558, 15.096], [7.225, 3.967, 12.06], [8.363, 4.47, 14.702], [0.506, 7.764, 12.997], [9.974, 6.565, 9.968], [10.219, 2.805, 18.912], [8.007, 1.833, 15.158], [1.366, 6.473, 16.102], [9.756, 0.235, 13.008], [8.569, 0.414, 17.438], [4.85, 8.291, 15.324], [2.313, 4.674, 18.109]]}, "structure_after_r2SCAN": {"cell_angstrom": [10.5, 10.5, 28.0], "elements": "O O O O O Si Si O O O O O O O Si O O Si O O O Si Si Si Si O O Si O O O Si O Si O O O O O O O Si O O O Si O Si O O Si Si O O Si O Si O O Si Si O O O Si O Si O O Si O Si O O O O Hf Hf O Hf Hf O O O O O O O O Hf O O Hf Hf O Hf O Hf Hf O O O Hf O Hf Hf O Hf O Hf O O O O Hf O Hf Hf O Hf O Hf O Hf O O O O O O O O O O O O O O O Hf Hf Hf O O O Be Be O Be Be O O Be Ga O O O Ga O Be O", "tags": "00010000110000011110000101110100111110010010011010111110110100111001111021121221221111122221212221111121122211212212122211121112221211222121211211111111111111111", "positions_angstrom": [[8.595, 2.858, 5.29], [7.49, 2.323, 7.6], [4.572, 2.184, 7.884], [2.987, 4.945, 13.708], [8.938, 7.068, 8.541], [7.246, 3.088, 6.191], [4.482, 1.883, 6.295], [7.182, 4.684, 6.473], [6.076, 6.3, 11.113], [5.87, 2.401, 10.205], [0.291, 10.341, 7.954], [3.583, 8.041, 5.838], [9.866, 8.601, 6.248], [5.073, 6.066, 6.402], [10.054, 2.414, 5.892], [8.205, 10.422, 11.982], [0.277, 1.554, 13.485], [4.664, 1.697, 9.431], [3.2, 4.788, 10.179], [5.875, 2.416, 5.611], [7.478, 7.368, 6.44], [3.532, 6.531, 6.442], [8.811, 2.454, 8.522], [5.938, 6.969, 12.547], [6.568, 6.095, 6.976], [8.549, 3.697, 9.527], [2.451, 9.224, 10.545], [8.844, 0.567, 15.711], [2.935, 6.519, 7.962], [0.332, 4.269, 13.792], [10.207, 0.818, 5.554], [3.209, 9.513, 6.426], [1.945, -0.008, 15.122], [0.96, 8.927, 11.061], [0.569, 7.369, 11.344], [10.366, 1.204, 16.035], [9.027, 1.147, 9.447], [2.65, 5.409, 5.628], [6.499, 6.269, 8.598], [3.26, 2.165, 10.137], [4.184, 0.282, 6.05], [2.167, 3.931, 6.169], [0.89, 5.647, 9.401], [8.343, 9.506, 8.067], [10.048, 2.59, 7.502], [6.159, 7.305, 9.81], [3.949, 1.357, 13.91], [9.527, 10.202, 8.964], [8.975, 5.628, 11.221], [0.786, 3.398, 5.466], [3.186, 6.513, 13.715], [7.371, 3.143, 15.274], [10.21, 9.442, 10.203], [4.663, 7.96, 9.68], [0.412, 3.061, 12.737], [2.064, 4.099, 7.804], [3.746, 9.272, 9.503], [4.336, 7.14, 12.777], [1.741, 9.798, 5.83], [8.571, 4.092, 11.088], [8.673, 8.107, 7.272], [3.147, 9.31, 8.028], [1.84, 3.159, 12.005], [3.952, 9.202, 14.737], [3.583, 0.243, 14.988], [3.262, 2.797, 5.764], [2.335, 5.307, 8.874], [7.135, 8.478, 10.298], [2.044, 2.64, 15.366], [3.161, 3.442, 11.097], [8.84, 9.789, 14.679], [0.245, 10.005, 6.364], [3.615, 2.358, 22.439], [6.095, 8.021, 15.958], [7.144, 5.198, 18.416], [1.173, 2.357, 22.499], [3.802, 0.705, 18.336], [2.323, 4.107, 22.074], [8.823, 7.606, 20.485], [7.91, 7.86, 14.621], [10.234, 5.856, 20.975], [8.864, 9.362, 22.435], [9.924, 5.884, 18.759], [7.152, 3.251, 16.882], [9.638, 7.155, 13.807], [8.72, 6.804, 16.179], [0.587, 9.402, 12.622], [8.863, 2.361, 22.438], [6.422, 2.359, 22.492], [2.322, 0.606, 22.073], [6.102, 0.609, 20.674], [3.846, 6.763, 15.21], [7.569, 4.108, 22.066], [1.171, 2.982, 17.124], [1.173, 9.355, 22.498], [10.236, 2.358, 20.969], [8.825, 0.615, 20.481], [3.957, 3.316, 14.314], [10.26, 0.457, 18.112], [4.886, 9.519, 18.748], [9.657, 3.065, 11.752], [6.746, 8.379, 12.885], [2.322, 7.605, 22.075], [4.206, 0.69, 16.428], [8.847, 4.262, 18.352], [4.984, 5.859, 20.965], [6.098, 4.109, 20.675], [7.569, 7.608, 22.067], [1.817, 7.406, 13.733], [3.051, 5.894, 16.991], [3.575, 0.609, 20.487], [4.718, 6.013, 18.334], [6.422, 5.859, 22.49], [3.615, 9.361, 22.444], [5.695, 7.877, 17.973], [3.574, 7.613, 20.488], [9.369, 7.683, 17.995], [7.572, 0.609, 22.064], [0.851, 0.608, 20.683], [10.238, 9.356, 20.968], [7.526, 8.213, 18.238], [5.545, 4.092, 17.899], [0.153, 8.819, 16.645], [4.985, 2.358, 20.966], [10.027, 4.123, 16.654], [6.696, 6.112, 13.72], [6.035, 3.448, 14.382], [0.849, 4.109, 20.688], [1.175, 5.856, 22.506], [3.618, 5.859, 22.442], [10.262, 9.231, 18.965], [6.423, 9.359, 22.493], [1.816, 1.136, 17.984], [3.021, 7.96, 17.231], [8.82, 4.114, 20.482], [3.571, 4.112, 20.485], [8.864, 5.858, 22.446], [4.874, 2.352, 18.745], [0.85, 7.603, 20.686], [1.807, 8.406, 15.706], [4.984, 9.359, 20.969], [10.072, 5.491, 15.086], [4.449, 3.476, 12.161], [6.1, 7.61, 20.676], [4.352, 4.275, 16.286], [7.081, 4.582, 13.481], [7.379, 9.234, 11.585], [4.668, 0.084, 9.681], [5.869, 3.213, 11.446], [1.098, 1.33, 14.905], [7.186, 3.896, 12.008], [8.267, 4.327, 14.608], [0.404, 7.619, 12.917], [9.935, 6.488, 9.936], [10.067, 2.454, 18.695], [7.951, 1.673, 14.961], [1.234, 6.309, 16.042], [9.68, 0.093, 12.862], [8.47, 0.214, 17.228], [4.749, 8.049, 15.234], [2.18, 4.377, 17.911]]}, "run_times": ["melt and quench of 2 cells with the learned potential PET-MAD, 64 runs (161 atoms): 1,880 to 5,848 s each on 4 vCPUs (AMD EPYC, Intel Xeon).", "r²SCAN relaxation, 127 runs (161 atoms): 128 to 845 s each on 16 vCPUs (AMD EPYC, Intel Xeon).", "HSE06 single point, 4 runs (161 atoms): 317 to 617 s each on 16 vCPUs (AMD EPYC)."]}